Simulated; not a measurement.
{"material": "amorphous Ta₇₂Sr₂₈ oxide", "family": "amorphous high-κ oxides", "design": {"base": "Ta", "second": "Sr", "second_percent": 28, "third": null, "third_percent": 0, "fourth": null, "fourth_percent": 0, "nitrogen": 0}, "nominal_atomic_percent": {"O": 67.53, "Sr": 9.09, "Ta": 23.38}, "method": "One cell of this glass, which learned potentials quenched from the melt and DFT then relaxed. One cell's values scatter about the glass's. Springs kept the hot anions from pairing. So fast a quench leaves more disorder than a real glass has, and the composition may really crystallise or unmix. VASP then calculated the cells in r²SCAN+rVV10 at one k-point, without spin. A cell counts as relaxed if no force is over 0.15 eV/Å. A learned potential proposes how the ions follow a strain or a field, and directions in which it slides are pinned. That can leave one cell's modulus a fifth too high. The moduli are Voigt's averages, an upper bound. Neighbours are counted within 1.32 times the cation's usual distance to its three nearest anions, and their means are over the cations. The mean bond length averages each kind of bond's median. The formation energy is from the elements' crystals and molecules, whose runs had their own cutoff and k-meshes, with no correction. The electrons' responses are plain r²SCAN's. The spectrum is of independent electrons on a finer mesh, with the empty bands raised by HSE06's shift. Tauc's line is fitted where α is 30,000 to 200,000 per cm, and no gap is given where it ends well below the cells' lowest transitions. The index is at 633 nm, from ε∞ in a finite field, with that spectrum's dispersion.", "check_against_measurements": {"summary": "Against measurements on dense films and bulk glasses of oxides and oxynitrides, this method's mean error, and its root-mean-square error in a change, were: density 1% low and 5% (45 cases); Young's modulus 18% low and 21% (29 cases); index 1% high and 3% (34 cases); dielectric constant κ 3% low and 37% (76 cases); Tauc gap 13% low and 23% (31 cases, and 1 with no value). Over amorphous materials of all sorts, they were 1% high and 2% for 50 bond lengths, and 1% high and 13% for 53 coordination numbers. No formation energy or thermal conductivity was compared.", "properties": {"density": {"bar": "met", "least_change_taken_as_resolved": "12%"}, "Young's modulus": {"bar": "missed, with an error in a change of 21% (23% among films), against a bar of 11% and 64% for predicting no change", "least_change_taken_as_resolved": "26%"}, "refractive index": {"bar": "missed, with an error in a change of 4.1% among films, against a bar of 3.5% and 19% for predicting no change", "least_change_taken_as_resolved": "7%"}, "dielectric constant κ": {"bar": "missed, with an error in a change of 37% (45% among films), against a bar of 15% and 90% for predicting no change", "least_change_taken_as_resolved": "57%"}, "Tauc gap": {"bar": "missed, with an error in a change of 23%, against a bar of 9% and 39% for predicting no change", "least_change_taken_as_resolved": "26%"}, "mean bond length": {"bar": "missed, with an error in a change of 2.7% among films, against a bar of 2% and 22% for predicting no change", "least_change_taken_as_resolved": "4%"}, "mean coordination number": {"bar": "missed, with an error in a change of 13% (15% among films), against a bar of 10% and 69% for predicting no change", "least_change_taken_as_resolved": "17%"}}}, "atoms_in_the_cell": {"O": 70, "Sr": 10, "Ta": 24}, "density_g_per_cm3": 6.853, "youngs_modulus_gpa": 86.306, "mean_coordination": 6.353, "mean_bond_length_angstrom": 2.22, "formation_energy_ev_per_atom": -3.178, "bulk_modulus_gpa": 67.673, "shear_modulus_gpa": 33.519, "failures": [], "structure_from_the_learned_potential": {"cubic_cell_side_angstrom": 11.601, "positions_angstrom": {"O": [[3.565, 8.964, 0.952], [9.093, 2.983, 2.408], [9.667, 9.753, 7.534], [9.812, 5.808, 10.894], [2.308, 0.208, 4.996], [2.719, 2.541, 6.066], [10.556, 5.116, 7.929], [7.419, 0.012, 10.426], [7.224, 5.318, 10.23], [8.974, 3.349, 9.197], [8.885, 9.416, 4.758], [4.424, 4.426, 10.885], [5.149, 7.081, 11.389], [8.613, 4.563, 4.565], [4.958, 2.42, 1.064], [2.687, 9.198, 3.702], [0.481, 10.805, 6.582], [0.927, 7.494, 2.274], [9.292, 1.871, 11.429], [4.401, 6.938, 3.335], [4.579, 7.241, 6.471], [2.488, 0.533, 8.106], [2.419, 6.634, 5.128], [7.437, 9.894, 2.506], [11.475, 1.652, 6.978], [10.854, 5.964, 4.288], [1.934, 3.486, 0.614], [5.009, 1.191, 6.181], [7.284, 2.457, 5.295], [6.508, 4.602, 2.571], [10.688, 8.26, 11.223], [4.894, 3.222, 4.257], [9.0, 0.652, 6.204], [1.785, 4.898, 3.199], [4.531, 0.577, 10.449], [5.427, 11.069, 1.093], [10.078, 10.994, 1.304], [3.901, 9.378, 10.034], [11.292, 3.331, 3.935], [6.729, 2.518, 10.519], [11.462, 1.722, 1.805], [0.573, 7.606, 8.154], [5.176, 4.996, 8.127], [2.506, 3.7, 9.114], [6.906, 11.326, 4.711], [8.809, 0.345, 3.21], [6.866, 10.547, 7.082], [2.131, 11.126, 11.56], [9.841, 8.464, 2.164], [11.409, 10.414, 3.651], [1.46, 8.208, 10.564], [7.897, 5.435, 7.524], [8.983, 5.842, 1.954], [4.919, 0.565, 3.432], [6.133, 7.319, 8.806], [11.274, 4.56, 1.693], [0.394, 8.237, 5.016], [2.706, 9.207, 6.201], [2.533, 2.324, 3.166], [0.827, 5.559, 10.185], [5.603, 8.975, 4.617], [7.834, 7.94, 0.139], [9.578, 7.296, 8.944], [7.351, 1.206, 1.461], [7.167, 1.579, 8.067], [2.715, 6.105, 0.545], [3.386, 6.45, 9.583], [6.126, 5.447, 5.374], [7.427, 7.85, 6.496], [9.81, 0.53, 8.93]], "Sr": [[2.042, 9.652, 8.46], [9.695, 3.237, 6.406], [10.121, 7.469, 6.503], [2.44, 5.714, 7.47], [4.386, 2.279, 8.527], [0.651, 9.574, 1.111], [5.867, 8.187, 1.823], [4.06, 4.554, 2.134], [7.842, 9.163, 9.295], [7.819, 4.02, 0.58]], "Ta": [[6.731, 4.092, 4.315], [2.414, 4.582, 10.733], [9.977, 4.578, 3.139], [9.067, 5.262, 9.034], [3.79, 1.703, 4.45], [1.414, 9.811, 4.958], [9.648, 10.113, 3.073], [0.988, 6.566, 3.786], [9.394, 7.244, 0.667], [5.447, 5.809, 9.982], [3.858, 7.924, 4.779], [3.832, 10.611, 11.438], [0.947, 3.268, 2.38], [6.175, 6.361, 7.129], [1.635, 1.098, 6.619], [6.852, 0.914, 6.331], [10.277, 11.446, 7.241], [6.697, 11.562, 2.774], [9.657, 1.269, 1.579], [5.864, 1.268, 0.062], [11.419, 7.116, 9.782], [3.184, 7.612, 11.175], [8.319, 1.499, 9.734], [7.146, 9.463, 5.567]]}}, "structure_relaxed_by_dft": {"cubic_cell_side_angstrom": 11.538, "positions_angstrom": {"O": [[3.584, 8.888, 0.984], [9.001, 2.971, 2.446], [9.59, 9.689, 7.429], [9.75, 5.766, 10.833], [2.309, 0.238, 4.973], [2.696, 2.572, 6.044], [10.538, 5.122, 7.839], [7.371, 0.026, 10.399], [7.202, 5.255, 10.128], [8.985, 3.311, 9.092], [8.846, 9.309, 4.735], [4.366, 4.31, 10.758], [5.107, 6.908, 11.426], [8.565, 4.602, 4.571], [4.938, 2.419, 1.093], [2.672, 9.156, 3.649], [0.509, 10.772, 6.55], [0.905, 7.471, 2.167], [9.248, 1.914, 11.376], [4.318, 6.87, 3.315], [4.508, 7.179, 6.469], [2.529, 0.522, 8.078], [2.373, 6.61, 5.109], [7.408, 9.812, 2.509], [11.409, 1.657, 7.011], [10.818, 5.956, 4.253], [1.891, 3.406, 0.587], [4.969, 1.21, 6.152], [7.237, 2.45, 5.219], [6.48, 4.645, 2.523], [10.611, 8.251, 11.113], [4.863, 3.259, 4.244], [8.957, 0.677, 6.193], [1.752, 4.897, 3.144], [4.517, 0.562, 10.395], [5.41, 11.019, 1.117], [9.957, 10.931, 1.282], [3.96, 9.265, 10.017], [11.226, 3.319, 3.943], [6.715, 2.535, 10.468], [11.388, 1.684, 1.832], [0.607, 7.584, 8.077], [5.147, 4.922, 8.065], [2.417, 3.646, 9.008], [6.87, 11.244, 4.709], [8.74, 0.346, 3.226], [6.809, 10.519, 7.082], [2.134, 11.039, 11.461], [9.816, 8.421, 2.147], [11.346, 10.415, 3.63], [1.463, 8.157, 10.518], [7.85, 5.385, 7.466], [8.927, 5.844, 1.956], [4.895, 0.57, 3.444], [6.047, 7.268, 8.792], [11.167, 4.507, 1.658], [0.381, 8.227, 4.948], [2.71, 9.17, 6.131], [2.527, 2.334, 3.137], [0.802, 5.525, 10.122], [5.589, 8.883, 4.608], [7.779, 7.898, 0.121], [9.525, 7.261, 8.875], [7.32, 1.201, 1.462], [7.121, 1.605, 8.035], [2.657, 5.999, 0.54], [3.374, 6.397, 9.544], [6.104, 5.49, 5.309], [7.376, 7.818, 6.537], [9.761, 0.453, 8.938]], "Sr": [[2.155, 9.574, 8.412], [9.66, 3.236, 6.366], [10.056, 7.407, 6.418], [2.415, 5.637, 7.393], [4.393, 2.313, 8.503], [0.615, 9.584, 1.075], [5.912, 7.995, 1.894], [4.034, 4.527, 2.106], [7.784, 9.134, 9.248], [7.831, 4.034, 0.56]], "Ta": [[6.693, 4.108, 4.267], [2.372, 4.505, 10.649], [9.918, 4.565, 3.142], [9.038, 5.235, 8.967], [3.772, 1.724, 4.452], [1.398, 9.806, 4.891], [9.573, 10.058, 3.06], [0.99, 6.588, 3.72], [9.352, 7.221, 0.653], [5.411, 5.741, 9.93], [3.824, 7.892, 4.765], [3.845, 10.528, 11.401], [0.938, 3.244, 2.366], [6.125, 6.318, 7.095], [1.633, 1.111, 6.622], [6.819, 0.924, 6.299], [10.236, 11.385, 7.22], [6.65, 11.488, 2.764], [9.573, 1.277, 1.59], [5.842, 1.281, 0.063], [11.377, 7.095, 9.698], [3.169, 7.534, 11.169], [8.293, 1.503, 9.682], [7.12, 9.415, 5.573]]}}, "run_times": ["melt and quench on the learned potential PET-MAD-S 1.6 (with VASP's single points, to correct its pressure), 6 runs (102 to 104 atoms): 4,953 to 8,450 s each on 4 vCPUs (AMD EPYC).", "r²SCAN+rVV10 relaxation in VASP, 6 runs (102 to 104 atoms): 557 to 1,632 s each on 16 vCPUs (AMD EPYC, Intel Xeon).", "r²SCAN response to a field in VASP, 4 runs (102 to 104 atoms): 935 to 3,494 s each on 16 vCPUs (AMD EPYC, Intel Xeon).", "r²SCAN response to a field in VASP (again, by damped steps, as the Born charges had missed their sum rule) (102 atoms): 3,968 s on 16 vCPUs (AMD EPYC).", "r²SCAN+rVV10 force constants in VASP, 4 runs (102 to 104 atoms): 395 to 772 s each on 16 vCPUs (AMD EPYC, Intel Xeon).", "r²SCAN+rVV10 elastic constants in VASP, 5 runs (102 to 104 atoms): 896 to 1,693 s each on 16 vCPUs (AMD EPYC, Intel Xeon).", "HSE06 levels in VASP, 4 runs (102 to 104 atoms): 137 to 237 s each on 16 vCPUs (AMD EPYC, Intel Xeon).", "r²SCAN optical spectrum in VASP, 4 runs (102 to 104 atoms): 671 to 1,007 s each on 16 vCPUs (AMD EPYC, Intel Xeon).", "r²SCAN+rVV10 elastic constants in VASP, with no result: 1,144 s on 16 vCPUs (AMD EPYC)."]}